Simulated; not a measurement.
{"formula": "Sb2Se3", "space_group": "Pnma", "property": "the optical frequencies, with the atoms that move in each", "method": {"name": "lattice dynamics at Γ, starting from the crystal as relaxed in PBE", "program": "our DFT code", "run_in": "PBE", "as_run": ["Our DFT code calculated the vibrations at Γ by perturbation theory in PBE, for the relaxed crystal."], "in_general": "The harmonic frequencies at the zone centre of the primitive cell are calculated in the ground state's own method and magnetic order, for a metal or an insulator. They leave out the longitudinal shift, anharmonicity and the rest of the zone, so they can't show that a crystal is stable. Against 15 or more crystals' measurements, r²SCAN's and HSE06's highest frequency was typically 2 or 3% off, more if soft. Our DFT code gives the force constants, or VASP the forces on displaced atoms, from which our own scripts take them. The scripts impose the crystal's symmetry and the acoustic sum rule, and find the modes."}, "notes": ["Our DFT code calculated the vibrations at Γ by perturbation theory in PBE, for the relaxed crystal."], "caution": "Some of these results are doubtful; see the notes after them.", "values": {"lowest_optical_vibration_at_Γ_in_cm⁻¹": -6, "highest_vibration_at_Γ_without_the_longitudinal_shift_in_cm⁻¹": 220}, "structure": {"cell": {"a": 12.853, "b": 4.031, "c": 11.551}, "sites": [["Sb", "4c", 0.0362, 0.25, 0.1679], ["Sb", "4c", 0.363, 0.25, 0.9631], ["Se", "4c", 0.0473, 0.25, 0.6327], ["Se", "4c", 0.2039, 0.25, 0.3092], ["Se", "4c", 0.3726, 0.25, 0.5476]], "relaxed_in": "PBE", "starting_structure": "a measured one from the Crystallography Open Database"}, "notes_on_the_results": {"notes": ["Optical vibrations at Γ in cm⁻¹, each with the element that has the largest share of its kinetic energy: 6i (53% Sb), 22 (54% Sb), 24 (54% Sb), 33 (67% Sb), 38 (73% Sb), 42 (83% Sb), 44 (53% Sb), 44 (55% Se), 44 (85% Sb), 47 (78% Sb), 49 (77% Sb), 51 (73% Sb), 51 (76% Sb), 57 (63% Sb), 59 (54% Sb), 61 (58% Sb), 62 (57% Sb), 77 (54% Se), 79 (52% Se), 81 (60% Se), 83 (62% Se), 83 (63% Se), 84 (70% Se), 90 (53% Sb), 91 (79% Se), 93 (75% Se), 95 (57% Sb), 102 (97% Se), 104 (97% Se), 106 (96% Se), 108 (94% Se), 117 (96% Se), 118 (97% Se), 123 (85% Se), 124 (90% Se), 124 (88% Se), 125 (90% Se), 139 (71% Se), 140 (71% Se), 140 (76% Se), 141 (74% Se), 150 (84% Se), 152 (84% Se), 166 (71% Se), 166 (71% Se), 176 (71% Se), 178 (50% Sb), 178 (50% Se), 179 (69% Se), 184 (64% Se), 194 (63% Se), 195 (58% Se), 200 (61% Se), 204 (59% Se), 205 (58% Se), 216 (56% Se), 220 (57% Se). In a polar crystal these are the transverse frequencies.", "The lowest frequency is too near zero to tell whether the crystal would distort, since for such a vibration a real one under 20 cm⁻¹ can't be told from an imaginary one.", "By site, the lowest vibration's kinetic energy is 30% Sb2, 23% Sb1, 16% Se1, 15% Se2 and 15% Se3.", "With an imaginary vibration, no element's frequency in step with its copies is given, nor the root mean square of all."], "on_the_method": {"caveats": ["The lowest frequency is too near zero to tell whether the crystal would distort, since for such a vibration a real one under 20 cm⁻¹ can't be told from an imaginary one."]}}, "run_times": {"this_calculation": ["Our DFT code, PBE DFPT Γ-point phonons with their ground state, 2 runs (20 atoms): 8.1 min (40 k-points) and 65 min (162 k-points) on 16 vCPUs (Intel Xeon)."]}}